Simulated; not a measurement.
{"formula": "CaZnSi2O6", "space_group": "C2/c", "property": "elastic stiffness", "method": {"name": "r²SCAN, from the stresses under strains of about 1% with the atoms relaxed, at 0 K", "program": "dft", "known_error": "In our tests of r²SCAN on semiconductors and insulators without moments, the bulk modulus was typically 6% from the measured one (167 crystals), and the shear modulus 4%, mostly too high (57)."}, "notes": ["The constants are the independent ones, in Voigt's notation, with x along a and y in the plane of a and b.", "The first three moduli are a polycrystal's, as Hill's means of Reuss's and Voigt's bounds, and they give the sound speeds and the Debye temperature. The hydrostatic bulk modulus is a single crystal's, in the limit of zero pressure. The minimum conductivity is Cahill's estimate of what vibrations alone would carry in the same solid fully disordered, at high temperature, and isn't the crystal's.", "An elastically stable crystal can still have unstable vibrations.", "The remaining notes are on the crystal's structure and ground state.", "The gap in r²SCAN is typically 20 to 30% too narrow, by our tests."], "structure": {"cell": {"a": 9.815, "b": 8.949, "c": 5.257, "beta": 105.94}, "sites": [["Ca", "4e", 0, 0.201, 0.25], ["Zn", "4e", 0, 0.5943, 0.25], ["Si", "8f", 0.2135, 0.0927, 0.7698], ["O", "8f", 0.1164, 0.4111, 0.1441], ["O", "8f", 0.1396, 0.2492, 0.6777], ["O", "8f", 0.1499, 0.0185, 0.0048]], "relaxed_in": "r²SCAN", "starting_structure": "a measured one from the Crystallography Open Database"}, "values": {"bulk_modulus_GPa": 118, "shear_modulus_GPa": 61.9, "young_modulus_GPa": 158, "poisson_ratio": 0.28, "elastically_stable": true, "elastic_constants_GPa": {"C11": 209, "C12": 80.2, "C13": 72.6, "C22": 169, "C23": 79.0, "C33": 269, "C44": 73.5, "C55": 51.2, "C66": 56.9, "C15": 24.7, "C25": 16.5, "C35": 21.3, "C46": 5.7}, "density_g_per_cm3": 3.85, "hydrostatic_bulk_modulus_GPa": 112, "bulk_modulus_bounds_GPa": [112, 123], "shear_modulus_bounds_GPa": [59.8, 64.1], "universal_anisotropy_index": 0.45, "bulk_over_shear_modulus": 1.9, "young_moduli_along_x_y_z_GPa": [161, 128, 223], "linear_compressibilities_along_x_y_z_per_TPa": [3.0, 3.87, 2.05], "longitudinal_sound_speed_km_per_s": 7.21, "transverse_sound_speed_km_per_s": 4.01, "mean_sound_speed_km_per_s": 4.46, "debye_temperature_K": 596, "minimum_lattice_thermal_conductivity_W_per_m_K": 1.7}, "measured": ["The measured bulk modulus is 109.6 GPa, by high-pressure x-ray diffraction, on a single crystal (Nestola et al., American Mineralogist, 2010).", "Crystals usually soften as they warm, so a modulus that is measured at room temperature tends to lie below the true one at 0 K.", "Measured: bulk modulus 109.6 GPa (single crystal, high-pressure single-crystal X-ray diffraction)."], "ground_state": {"method": "r²SCAN", "program": "dft", "energy_above_hull_meV_per_atom": 10, "magnetic_order": "none"}, "run_times": {"this_property": ["r²SCAN relaxation in a fixed cell for the elastic constants, 9 runs (20 atoms, 90 k-points): from 20 s (6 steps) to 2.1 min (9 steps) on 16 vCPUs (AMD EPYC), summing to 6.5 min."]}}